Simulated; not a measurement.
{"formula": "BaGeF4", "space_group": "P4/nmm", "property": "relaxed structure and formation energy", "method": {"name": "r²SCAN+rVV10", "program": "dft", "known_error": "On layered crystals in our tests, it missed measured formation enthalpies by 0.08 eV per atom and volumes by 1.9% on average; but in 131 F-rich crystals, r²SCAN+rVV10, mostly without a U, made every volume smaller than the measured one, by 6% on average. Its competing phases and elements may have used any of our builds. Put on one zero, their energies agreed within 0.13 meV per atom in nine of ten, but about one magnetic run in fifty ended in another state."}, "notes": ["The hull is built from a list of measured and predicted phases of these elements, in the same method. Most of those were relaxed by a learned potential and then loosely by DFT, which in a few left the potential's cell as it was.", "A label such as F1 counts that element's sites, in the structure's order.", "The formation energy is relative to bcc Ba, diamond Ge and F₂ molecules.", "Our list of phases has no other structure of this formula, so none was compared.", "The gap of a halide in r²SCAN+rVV10 is typically 25 to 35% too narrow, by our tests."], "structure": {"origin_choice": 2, "cell": {"a": 4.237, "c": 10.295}, "sites": [["Ba", "2c", 0.25, 0.25, 0.1487], ["Ge", "2c", 0.25, 0.25, 0.6168], ["F", "2a", 0.75, 0.25, 0], ["F", "2c", 0.25, 0.25, 0.7985], ["F", "4f", 0.75, 0.25, 0.3363]], "relaxed_in": "r²SCAN+rVV10", "before_relaxation": {"source": "a calculated one from the Open Quantum Materials Database", "space_group": "P4/nmm", "origin_choice": 2, "cell": {"a": 4.199, "c": 9.978}, "sites": [["Ba", "2c", 0.25, 0.25, 0.1525], ["Ge", "2c", 0.25, 0.25, 0.6044], ["F", "2a", 0.75, 0.25, 0], ["F", "2c", 0.25, 0.25, 0.7974], ["F", "4f", 0.75, 0.25, 0.3474]]}}, "values": {"formation_energy_eV_per_atom": -3.257, "energy_above_hull_meV_per_atom": 81, "cohesive_energy_eV_per_atom": 4.9, "band_gap_eV": 4.41, "gap_is_direct": true, "least_direct_gap_eV": 4.41, "density_g_per_cm3": 5.14, "volume_Å3_per_atom": 15.41, "magnetic_order": "none", "dimensions_of_bonding": 2, "is_polar": false, "nearest_neighbours_Å": {"Ge–F": 1.87, "Ba–F": 2.61}, "neighbours": {"Ba": "12 F (4 at 2.61, 4 at 2.87 and 4 at 3.05 Å) [distorted BaF₁₂ cuboctahedron; 1 more F at 3.61 Å]", "Ge": "5 F (1 at 1.87 and 4 at 2.17 Å)", "F1": "4 Ba at 2.61 Å", "F2": "1 Ge at 1.87 Å and 4 Ba at 3.05 Å", "F3": "2 Ge at 2.17 Å (154° apart) and 2 Ba at 2.87 Å"}, "shortest_distances_of_other_pairs_Å": {"Ge–Ge": 3.84, "Ba–Ge": 3.85}, "lowest_mixture_of_other_formulas": [{"formula": "BaGeF6", "space_group": "R-3", "share_of_atoms": 0.667, "formation_energy_eV_per_atom": -3.424, "structure_is_by_analogy": true}, {"formula": "BaF2", "space_group": "Fm-3m", "share_of_atoms": 0.25, "formation_energy_eV_per_atom": -4.222, "structure_is_from": "the Materials Project"}, {"formula": "Ge", "share_of_atoms": 0.083}], "energy_above_that_mixture_meV_per_atom": 81}, "notes_on_the_results": {"notes": ["DFT reaches this structure both by itself and after a learned potential has taken the relaxation's first steps. No distortion of lower symmetry was looked for, except any that an order of spins or orbitals brings, so the crystal may be unstable against one.", "Through its 12 F, Ba shares faces with 4 Ba and 4 Ge, edges with 4 Ba, and corners with 4 Ba. Through its 5 F, Ge shares faces with 4 Ba, and corners with 4 Ge (Ge–F–Ge 154°).", "The strongest bonds, judged by their lengths, form layers, and the shortest contact between those is F–F at 3.37 Å.", "No moments survive from a start with parallel spins.", "The band gap is direct, at M."]}, "run_times": {"relaxation_and_ground_state": ["The learned potential PET-MAD, first guess at the structure, which DFT may not use (12 atoms): 10 s on 4 vCPUs (AMD EPYC).", "r²SCAN+rVV10 single point, 2 runs (12 atoms, 64 k-points, spin-polarised): 9 to 10 s each on 4 vCPUs (AMD EPYC).", "r²SCAN+rVV10 relaxation, 3 runs (12 atoms): from 10 s (32 k-points, 6 steps) to 16 s (64 k-points, 8 steps) on 4 vCPUs (AMD EPYC), summing to 38 s.", "r²SCAN+rVV10 relaxation (12 atoms, 196 k-points, 2 steps): 7 s on 16 vCPUs (AMD EPYC).", "r²SCAN+rVV10 single point with band energies, 6 runs (12 atoms, 64 k-points): from 5 s (bands at 10 k-points) to 14 s (bands at 59 k-points) on 4 vCPUs (AMD EPYC), summing to 58 s.", "Together these used 10 vCPU-minutes."]}}